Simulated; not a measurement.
{"formula": "Po2Se3S", "space_group": "C2/m", "property": "Bader charges", "method": {"name": "r²SCAN+rVV10, with Bader's analysis of the density", "program": "our DFT code", "known_error": "In our tests on over 100 crystals, our DFT code's and VASP's mean charges of an element differed by 0.01 e in the median, and by about 0.3 e at most, in perchlorates, where our DFT code's match a calculation with all the electrons."}, "notes": ["A Bader charge is not an oxidation state: in a salt it's usually smaller, and in an alloy it also counts how the atoms share the space.", "Our own script averages the atoms' charges, and gives any maximum of the density on a bond between two like atoms of a non-metal or metalloid to those atoms.", "The values leave out spin–orbit coupling.", "The remaining notes are on the crystal's structure and ground state.", "Nearly all the compounds of Po from which the hull is built are copies of like elements' compounds, so a missing competing phase is likelier than usual.", "The ground state's two gaps alone don't show whether spin–orbit coupling has inverted the bands.", "Without spin–orbit coupling, the gap in r²SCAN+rVV10 of a compound of Pb, Bi or Po can be far wider than the real one, as it is in PbTe and Bi₂Te₃.", "With spin–orbit coupling a gap in r²SCAN+rVV10 is usually too narrow, unless the bands are inverted, so it needn't be nearer the real one than the gap without."], "structure": {"cell": {"a": 17.004, "b": 4.015, "c": 12.714, "beta": 126.51}, "sites": [["Po", "4i", 0.123, 0, 0.3716], ["Po", "4i", 0.3755, 0, 0.1237], ["Se", "4i", 0.065, 0, 0.6799], ["Se", "4i", 0.1864, 0, 0.0732], ["Se", "4i", 0.3173, 0, 0.4331], ["S", "4i", 0.4388, 0, 0.8128]], "relaxed_in": "r²SCAN+rVV10", "starting_structure": "a guess, made by putting other elements into another crystal's structure, with its cell estimated from like compounds, by learned potentials and a fit to DFT's volumes"}, "values": {"mean_charges_e": {"Po": 1.21, "Se": -0.56, "S": -0.73}, "mean_basin_volumes_Å3": {"Po": 22.9, "Se": 32.6, "S": 30.6}}, "ground_state": {"method": "r²SCAN+rVV10", "program": "our DFT code", "energy_above_hull_meV_per_atom": 0, "magnetic_order": "none"}, "run_times": {"this_property": ["Our DFT code, r²SCAN+rVV10 single point with Bader charges (12 atoms, 120 k-points): 19 s on 16 vCPUs (Intel Xeon)."]}}